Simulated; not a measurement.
{"formula": "FeRh2IrO8", "space_group": "Cmmm", "property": "electric field gradients and quadrupole couplings", "method": {"name": "r²SCAN+U (U = 2.5 eV on Fe)", "program": "our DFT code", "known_error": "In our tests on 74 crystals, none a known magnet or with a U, 83 quadrupole couplings lay typically 10% from the measured ones, but small ones can be far off, and in four salts with nearly degenerate d orbitals Fe's Mössbauer splittings were mostly 1.6 to 3 times too large."}, "notes": ["The gradients are for atoms at rest. Vzz is the tensor's principal value of largest size. A coupling is the size of eQVzz/h, for the isotope's tabulated quadrupole moment Q (Stone, IAEA, INDC(NDS)-0833, 2021). A site's number counts its element's sites in the structure's order. The gradients are calculated with harder PAW data than usual, which can change the gradients at elements other than Ir by about a tenth.", "Spin–orbit coupling is left out, which can move the gradients at and beside Ir. In our tests it moved some heavy elements' by next to nothing, and Bi's in Bi₂Se₃ by over half.", "The gradient at Ir is less sure than the known error says. In our repeats of gradients over 0.3 × 10²¹ V/m² that passed our other checks, our DFT code's and VASP's sizes differed by over a quarter at 17 of 48 sites of Ni and 12 of 44 of Ir, against 4% of all others.", "The gradients are those of the magnetic state, whose order, uneven filling of the orbitals or slight distortion can give a site a gradient or an asymmetry that the structure's symmetry forbids. Where it makes a site's atoms differ, the largest is given. An NQR line leaves out the hyperfine field of that order, which would split it.", "The remaining notes are on the crystal's structure and ground state.", "r²SCAN+U can choose the wrong magnetic order, or give one to a crystal that really has none."], "caution": "Some of these results are doubtful; see the notes after them.", "values": {"sites": {"Fe": {"Vzz_1e21_V_per_m2": 4.42, "asymmetry": 0.53}, "Rh": {"Vzz_1e21_V_per_m2": -6.71, "asymmetry": 0.18}, "O1": {"Vzz_1e21_V_per_m2": -8.45, "asymmetry": 0.33, "isotope": "17O", "quadrupole_coupling_size_MHz": 5.23, "highest_NQR_line_MHz": 1.54}, "O2": {"Vzz_1e21_V_per_m2": -6.22, "asymmetry": 0.73, "isotope": "17O", "quadrupole_coupling_size_MHz": 3.85, "highest_NQR_line_MHz": 1.07}, "O3": {"Vzz_1e21_V_per_m2": 7.38, "asymmetry": 0.5, "isotope": "17O", "quadrupole_coupling_size_MHz": 4.57, "highest_NQR_line_MHz": 1.31}}}, "structure": {"cell": {"a": 6.365, "b": 6.375, "c": 6.189}, "sites": [["Fe", "2a", 0, 0, 0], ["Rh", "4l", 0, 0.5, 0.2488], ["Ir", "2d", 0, 0, 0.5], ["O", "4g", 0.3084, 0, 0], ["O", "4h", 0.3014, 0, 0.5], ["O", "8n", 0, 0.1942, 0.2533]], "relaxed_in": "r²SCAN+U (U = 2.5 eV on Fe)", "starting_structure": "a calculated one from the Alexandria database"}, "ground_state": {"method": "r²SCAN+U", "program": "our DFT code", "energy_above_hull_meV_per_atom": 23, "magnetic_order": "antiferromagnetic"}, "notes_on_the_results": {"notes": ["By Löwdin's projections, Ir's d orbitals hold 6.82 electrons, and dxy + dx²−y² − (dxz + dyz)/2 − dz² is −0.20, with z along the axis of Vzz. These counts move charge from anions to cations, so they compare only between sites with like neighbours, and to about 0.03 electron. A positive imbalance makes Vzz more positive, but uneven p orbitals, which aren't counted, often outweigh it.", "At Fe, Rh, O1, O2 and O3, a coarser mesh of k-points may change the gradient by up to a quarter, or by 0.04 × 10²¹ V/m² where it is small.", "The remaining notes are on the crystal's structure and ground state.", "The electrons with a U may settle in several states, and this is the lowest that a search found in this cell.", "The crystal comes out as a metal with its U, which suits insulators: a U favours moments, and an order of charges or orbitals that would open a gap can be missed."]}, "run_times": {"this_property": ["Our DFT code, r²SCAN+U single point with electric field gradients, 2 runs (24 atoms, spin-polarised, 800 eV cutoff): 70 s (360 k-points) and 2.4 min (720 k-points) on 16 vCPUs (AMD EPYC).", "Our DFT code, r²SCAN+U single point (24 atoms, 392 k-points, spin-polarised): 44 s on 16 vCPUs (AMD EPYC).", "Together these used 69 vCPU-minutes."]}}